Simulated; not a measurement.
{"formula": "BaCuSbTe3", "space_group": "P2_1/m", "property": "relaxed structure and formation energy", "method": {"name": "r²SCAN+rVV10", "program": "dft"}, "notes": ["A learned potential took the relaxation's first steps, and DFT finished it. No distortion of lower symmetry was looked for, except any that an order of spins or orbitals brings, so the crystal may be unstable against one.", "The values with spin–orbit coupling rest on a further run, with no atom moved. All the others leave it out.", "The hull is built from a list of measured and predicted phases of these elements, in the same method. Most of those were relaxed by a learned potential and then loosely by DFT, which in a few left the potential's cell as it was.", "In our tests the cohesive energies of 22 transition metals missed by 0.4 eV per atom on average, and a compound carries its elements' errors in proportion.", "A label such as Te1 counts that element's sites, in the structure's order.", "The formation energy is relative to bcc Ba, fcc Cu, rhombohedral Sb and trigonal Te.", "Our list of phases has no other structure of this formula, so none was compared.", "r²SCAN+rVV10 puts Cu's and Ag's filled d levels too high, so such a compound's gap is typically 0.6 to 1.1 eV too narrow, and can close.", "With spin–orbit coupling a gap in r²SCAN+rVV10 is usually too narrow, so it needn't be nearer the real one than the gap without."], "caution": "Some of these results are doubtful; see the notes after them.", "values": {"formation_energy_eV_per_atom": -0.741, "energy_above_hull_meV_per_atom": 40, "cohesive_energy_eV_per_atom": 3.52, "band_gap_eV": 0.56, "gap_is_direct": false, "least_direct_gap_eV": 0.62, "density_g_per_cm3": 6.05, "volume_Å3_per_atom": 32.29, "magnetic_order": "none", "formation_energy_with_spin_orbit_eV_per_atom": -0.731, "band_gap_with_spin_orbit_eV": 0.41, "least_direct_gap_with_spin_orbit_eV": 0.46, "dimensions_of_bonding": 3, "is_polar": false, "nearest_neighbours_Å": {"Cu–Te": 2.6, "Sb–Te": 3.04, "Ba–Te": 3.43}, "neighbours": {"Ba": "7 Te at 3.43 to 3.60 Å and 1 Cu at 3.53 Å", "Cu": "4 Te (1 at 2.60, 2 at 2.70 and 1 at 2.76 Å) and 2 Cu at 2.73 Å [CuTe₄ tetrahedron, angles 101 to 118°]", "Sb": "6 Te (1 at 3.04, 3 at 3.05 and 2 at 3.07 Å) [SbTe₆ octahedron]", "Te1": "1 Cu at 2.76 Å, 2 Sb at 3.05 Å and 3 Ba (2 at 3.50 and 1 at 3.60 Å)", "Te2": "3 Sb (1 at 3.05 and 2 at 3.07 Å) and 2 Ba at 3.54 Å", "Te3": "3 Cu (1 at 2.60 and 2 at 2.70 Å), 1 Sb at 3.04 Å and 2 Ba at 3.43 Å"}, "shortest_distances_of_other_pairs_Å": {"Cu–Sb": 3.91}, "lowest_mixture_of_other_formulas": [{"formula": "BaSbTe3", "space_group": "P2_12_12_1", "share_of_atoms": 0.833, "formation_energy_eV_per_atom": -0.937, "structure_is_from": "the Materials Project"}, {"formula": "Cu", "share_of_atoms": 0.167}], "energy_above_that_mixture_meV_per_atom": 40}, "structure": {"cell": {"a": 9.437, "b": 4.387, "c": 9.653, "beta": 104.2}, "sites": [["Ba", "2e", 0.1794, 0.25, 0.2498], ["Cu", "2e", 0.0658, 0.25, 0.5717], ["Sb", "2e", 0.6642, 0.25, 0.1473], ["Te", "2e", 0.1156, 0.25, 0.8661], ["Te", "2e", 0.5533, 0.25, 0.8223], ["Te", "2e", 0.7832, 0.25, 0.4703]], "relaxed_in": "r²SCAN+rVV10", "before_relaxation": {"source": "a calculated one from the Alexandria database", "space_group": "P2_1/m", "cell": {"a": 9.57, "b": 4.442, "c": 9.763, "beta": 103.74}, "sites": [["Ba", "2e", 0.1747, 0.25, 0.2494], ["Cu", "2e", 0.0658, 0.25, 0.5726], ["Sb", "2e", 0.6623, 0.25, 0.1481], ["Te", "2e", 0.119, 0.25, 0.8659], ["Te", "2e", 0.5562, 0.25, 0.8269], ["Te", "2e", 0.7844, 0.25, 0.4718]]}}, "notes_on_the_results": {"notes": ["With a gap as narrow as this crystal's, r²SCAN+rVV10 can put the wrong valley lowest, as it does in Ge.", "Through its 7 Te, Ba shares faces with 2 Ba, edges with 2 Ba, 3 Cu and 4 Sb, and corners with 3 Cu and 6 Sb. Through its 4 Te, Cu shares edges with 3 Ba, 2 Cu and 2 Sb, and corners with 3 Ba, 2 Cu (Cu–Te–Cu 109°) and 1 Sb. Through its 6 Te, Sb shares edges with 4 Ba, 2 Cu and 4 Sb, and corners with 6 Ba and 1 Cu.", "No moments survive from a start with parallel spins.", "The band gap is indirect, from the zone-boundary point k = (0, 0, 0.5) to the zone-boundary point k = (0.5, 0, 0). The least direct gap lies at the zone-boundary point k = (0.5, 0, 0). Here k is in the reciprocal axes of the conventional cell.", "Spin–orbit coupling changes the gap by at most a third, and on average narrows the direct gaps by under a third of the least one, so the bands are taken not to be inverted by it."], "on_the_method": {"known_error": "On compounds with a large volume per atom in our tests, it missed measured formation enthalpies by 0.06 eV per atom and volumes by 1.7% on average. Its competing phases and elements may have used any of our builds. Put on one zero, their energies agreed within 0.13 meV per atom in nine of ten, but about one magnetic run in fifty ended in another state."}}, "run_times": {"relaxation_and_ground_state": ["The learned potential PET-MAD, first guess at the structure, which DFT may not use (12 atoms): 10 s on 4 vCPUs (AMD EPYC).", "r²SCAN+rVV10 single point, 2 runs (12 atoms): 12 s (30 k-points, spin-polarised) and 29 s (36 k-points) on 4 vCPUs (AMD EPYC).", "r²SCAN+rVV10 single point, 2 runs (12 atoms): 10 s (128 k-points) and 19 s (100 k-points) on 16 vCPUs.", "r²SCAN+rVV10 relaxation (12 atoms, 48 k-points, 7 steps): 8 s on 16 vCPUs (AMD EPYC).", "r²SCAN+rVV10 single point with band energies, 2 runs (12 atoms, 60 k-points): 14 s (bands at 35 k-points) and 23 s (bands at 113 k-points) on 16 vCPUs (Intel Xeon).", "r²SCAN+rVV10+SOC single point with band energies, 2 runs (12 atoms, 36 k-points): 24 s (bands at 12 k-points) and 36 s (with a search for the band edges over many further k-points) on 16 vCPUs (Intel Xeon).", "Together these used 39 vCPU-minutes."]}}